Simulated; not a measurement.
{"formula": "BPO4", "space_group": "P3_121", "property": "second-order optical susceptibility", "method": {"name": "r²SCAN perturbation theory to third order, for the electrons at low frequency with the ions held", "program": "The DFT code, with our own scripts for the figures over directions", "known_error": "In our tests on 17 crystals with gaps over 1.5 eV in r²SCAN, a main entry was typically 15% from the one measured with infrared light and at worst 3 times it, in NaNO₂, and small entries were far rougher."}, "notes": ["The response has local fields but no excitons, and keeps r²SCAN's own gap, which is about 8.1 eV on its k-mesh, though a mesh can miss the band edges.", "d is half of χ⁽²⁾, in Voigt's notation with x along a and z along c. Symmetry, and Kleinman's at low frequency, gives the entries that aren't listed, and all change sign in the inverted crystal.", "A powder's d is Kurtz and Perry's root mean square over orientations, which ignores phase matching. The largest d is a size, without its sign.", "Miller's ratio is the powder's d over the cube of the mean linear susceptibility.", "The remaining notes are on the crystal's structure and ground state.", "A real form can lie above another if it is made at high pressure or temperature. DFT can also misrank two forms, as r²SCAN puts rutile above anatase, and hcp Co above bcc.", "The gap in r²SCAN is typically 20 to 30% too narrow, by our tests."], "caution": "The crystal's structure or ground state is in some doubt; see the notes after the results.", "values": {"powder_d_pm_per_V": 0.49, "largest_d_with_pump_and_harmonic_polarised_alike_pm_per_V": 0.71, "light_polarised_for_that_d": "along a", "d_pm_per_V": {"d11": 0.71}, "refractive_indices_for_light_polarised": {"across c": 1.635, "along c": 1.65}, "miller_ratio_pm_per_V": 0.101}, "measured": ["Measured: refractive index 1.636 (quartz type, single crystal, at 589 nm, in the basal plane).", "Measured: refractive index 1.648 (quartz type, single crystal, at 589 nm, along c).", "Measured: refractive index 1.647 (quartz type, single crystal, at 589 nm, along c)."], "structure": {"cell": {"a": 4.477, "c": 9.943}, "sites": [["B", "3a", 0.4661, 0, "1/3"], ["P", "3b", 0.4654, 0, "5/6"], ["O", "6c", 0.1232, 0.7183, 0.7764], ["O", "6c", 0.1358, 0.7293, 0.2812]], "relaxed_in": "r²SCAN", "starting_structure": "a measured one from the Crystallography Open Database"}, "ground_state": {"method": "r²SCAN", "program": "dft", "energy_above_hull_meV_per_atom": 27, "magnetic_order": "none"}, "notes_on_the_results": {"notes": ["The remaining notes are on the crystal's structure and ground state.", "The crystal lies 27 meV per atom above another structure of this formula, a measured one (COD 1010299) in space group I-4."]}, "run_times": {"this_property": ["r²SCAN DFPT Raman tensors and χ⁽²⁾ with their ground state (18 atoms, 32 k-points, further k-points of its own for the field's response): 22 s on 16 vCPUs (AMD EPYC)."]}}